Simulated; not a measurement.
{"formula": "K4PbO4", "space_group": "P-1", "property": "lattice thermal conductivity", "of": {"temperature_K": 300}, "method": {"name": "the phonons' Boltzmann equation with three-phonon, four-phonon and isotope scattering, and wave-like tunnelling between branches, on forces from r²SCAN", "program": "The DFT code, phono3py 4.13 and FourPhonon 1.3, with our own scripts for the force constants", "known_error": "In our test of r²SCAN near 300 K on 7 crystals with such strongly damped phonons, it was typically a factor of 1.4 from the measured value, and mostly too low."}, "notes": ["The conductivity is a mean over directions, for the perfect lattice as it is at 0 K, whether or not that survives to this temperature.", "The force constants were fitted to the forces in 142 randomly displaced supercells, with Born charges found by perturbation theory with r²SCAN.", "The strongest bonds set the cubic forces' share, which says little of a loosely held atom.", "The carriers' medians are weighted by the heat that each mode carries, and that of the free path needn't be the product of the other two. These medians follow whichever modes still carry the heat, so more scattering can raise them.", "Branches are counted from the lowest at each wavevector.", "The phonons' mesh has 405 wavevectors, and a listed mode's share of the heat is that of all its equivalent wavevectors together. The modes nearest Γ also stand for the longer waves that the mesh misses, so their shares, and those of the lowest frequencies, depend on the mesh. The four-phonon rates are sampled at random, so the lifetime and share of a mode that is scattered mostly that way can be far off.", "Tunnelling between branches is in the conductivity, and is left out of the shares of the heat and of the medians.", "An element's sites are numbered in the order in which the structure lists them.", "Wavevectors q are in the reciprocal axes of the conventional cell.", "The vibrations are calculated without spin–orbit coupling, which can shift them with such heavy atoms.", "The remaining notes are on the crystal's structure and ground state.", "The gap in r²SCAN is typically 20 to 30% too narrow, by our tests."], "caution": "Some of these results are doubtful; see the notes after them.", "structure": {"cell": {"a": 6.586, "b": 6.578, "c": 9.886, "alpha": 71.59, "beta": 79.6, "gamma": 67.54}, "sites": [["K", "2i", 0.2282, 0.4565, 0.1109], ["K", "2i", 0.2446, 0.2593, 0.5224], ["K", "2i", 0.2537, 0.9126, 0.3249], ["K", "2i", 0.2728, 0.0136, 0.9379], ["Pb", "2i", 0.2824, 0.6529, 0.7449], ["O", "2i", 0.0256, 0.7978, 0.8825], ["O", "2i", 0.1321, 0.6587, 0.5762], ["O", "2i", 0.4766, 0.8581, 0.6941], ["O", "2i", 0.4779, 0.3312, 0.8609]], "relaxed_in": "r²SCAN", "starting_structure": "a measured one from the Crystallography Open Database"}, "values": {"conductivity_W_per_m_K": 1.2, "conductivity_by_axis_W_per_m_K": {"a": 1.3, "b": 1.2, "c": 1.1}, "principal_conductivities_W_per_m_K": [1.0, 1.2, 1.4], "isotopically_pure_conductivity_W_per_m_K": 1.2, "conductivity_in_100_nm_grains_W_per_m_K": 1.0, "conductivity_by_axis_within_one_100_nm_grain_W_per_m_K": {"a": 1.1, "b": 0.99, "c": 0.92}, "frequency_below_which_heat_is_carried_in_100_nm_grains_cm-1": {"50%": 39, "90%": 130}, "percent_of_heat_by_the_lowest_three_branches_in_100_nm_grains": 68, "lattice_thermal_diffusivity_mm2_per_s": 0.67, "isochoric_heat_capacity_MJ_per_m3_K": 1.78, "heat_carriers": {"median_free_path_nm": 15, "median_speed_km_per_s": 1.8, "median_lifetime_ps": 7.0, "percent_of_heat_capacity_that_carries_half_the_heat": 0.75}, "frequency_below_which_heat_is_carried_cm-1": {"50%": 33, "90%": 116}, "percent_of_heat_by_frequency_cm-1": {"0 to 20": 20, "20 to 40": 42, "40 to 60": 16, "60 to 80": 6, "80 to 100": 4, "100 to 120": 3, "120 to 140": 3, "140 to 160": 2, "over 160": 5}, "percent_of_heat_by_branch": {"1": 23, "2": 28, "3": 22, "4": 3, "5": 3, "6": 2, "7 to 54": 18}, "modes_that_carry_the_most_heat": [{"branch": 3, "at": "q = (1/9, 0, 0)", "equivalent_wavevectors": 2, "frequency_cm-1": 24, "speed_km_per_s": 3.9, "lifetime_ps": 24, "percent_of_heat": 3.9}, {"branch": 3, "at": "q = (0, 1/9, 0)", "equivalent_wavevectors": 2, "frequency_cm-1": 24, "speed_km_per_s": 3.6, "lifetime_ps": 21, "percent_of_heat": 3.0}, {"branch": 2, "at": "q = (1/9, 1/9, 0)", "equivalent_wavevectors": 2, "frequency_cm-1": 14, "speed_km_per_s": 2.0, "lifetime_ps": 50, "percent_of_heat": 2.2}, {"branch": 1, "at": "q = (1/9, 1/9, 0)", "equivalent_wavevectors": 2, "frequency_cm-1": 14, "speed_km_per_s": 1.9, "lifetime_ps": 51, "percent_of_heat": 2.1}, {"branch": 3, "at": "q = (0, 0, 1/5)", "equivalent_wavevectors": 2, "frequency_cm-1": 25, "speed_km_per_s": 3.5, "lifetime_ps": 13, "percent_of_heat": 2.0}, {"branch": 2, "at": "q = (0, 1/9, 0)", "equivalent_wavevectors": 2, "frequency_cm-1": 14, "speed_km_per_s": 2.1, "lifetime_ps": 36, "percent_of_heat": 1.7}, {"branch": 3, "at": "q = (1/9, 1/9, 1/5)", "equivalent_wavevectors": 2, "frequency_cm-1": 33, "speed_km_per_s": 3.8, "lifetime_ps": 9.4, "percent_of_heat": 1.6}, {"branch": 2, "at": "q = (1/9, 0, 0)", "equivalent_wavevectors": 2, "frequency_cm-1": 13, "speed_km_per_s": 2.1, "lifetime_ps": 32, "percent_of_heat": 1.5}], "heat_capacity_weighted_anharmonic_linewidth_percent_of_frequency": 6.0, "cubic_forces_at_classical_thermal_displacements_percent_of_harmonic": 25, "four_phonon_percent_of_heat_carrying_phonons_scattering": 15, "tunnelling_percent_of_conductivity": 28}, "ground_state": {"method": "r²SCAN", "program": "dft", "energy_above_hull_meV_per_atom": 0, "magnetic_order": "none"}, "notes_on_the_results": {"notes": ["The direction of the lowest principal value lies 19° from the normal to a and b.", "The conductivity would be 14% higher without four-phonon scattering, and 1% lower in the relaxation-time approximation.", "Our own correction for the longest sound waves, which phono3py's mesh samples poorly, gives 11% of the conductivity.", "The grains' walls are taken to scatter every phonon. The conductivity in grains includes 0.33 W/(m K) of tunnelling, which was calculated again with the walls' scattering added to the modes' widths. The values by axis within one grain include tunnelling.", "Tunnelling isn't calculated again for the mean values without four-phonon scattering and with one isotope of each element, but is held at 0.33 W/(m K).", "By the fitted force constants, the lowest optical mode at Γ is 49 cm⁻¹, with 67% of its kinetic energy on K (44% on K3 and 19% on K2), 22% on O (14% on O2) and 11% on Pb; and the lowest mode of the waves that double the cell, at q = (0, 0, 1/2), is 26 cm⁻¹, with 44% of its kinetic energy on K (15% on K3 and 13% on K1), 42% on Pb and 14% on O. Under 40 cm⁻¹ the fit can be off by tens of cm⁻¹, and can hide a weak instability. A mode can be low because its atoms are heavy, so these shares needn't show which atom is held most loosely.", "At 300 K its phonons are strongly damped. Heat then also shifts their frequencies, which is left out, and can change the value by a third or more.", "A separate calculation of its harmonic spectrum, by frozen waves, found no imaginary mode at its own wavevectors."]}, "run_times": {"this_property": ["Drawing of randomly displaced supercells: 4 s on 4 vCPUs (AMD EPYC).", "r²SCAN single point, 96 runs: from 7 s (90 atoms, 2 k-points) to 31 s (90 atoms, 4 k-points) on 16 vCPUs (AMD EPYC), summing to 23 min.", "r²SCAN single point, 50 runs: from 14 s (54 atoms, 2 k-points) to 25 s (72 atoms, 2 k-points) on 4 vCPUs (AMD EPYC), summing to 18 min.", "r²SCAN DFPT permittivity and Born charges with their ground state (18 atoms, 48 k-points, further k-points of its own for the field's response): 30 s on 16 vCPUs (AMD EPYC).", "phono3py and FourPhonon, phonon Boltzmann transport with three-phonon scattering and randomly sampled four-phonon processes, after a fit of force constants to given forces (18 atoms, 405 three-phonon q-points): 16 min on 16 vCPUs (AMD EPYC).", "Together these used 12 vCPU-hours."]}}